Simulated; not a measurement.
{"formula": "PuBO3", "space_group": "P2_1/m", "property": "magnetic ground state among collinear orders", "method": {"name": "r²SCAN", "program": "dft", "known_error": "On compounds of Ce, Yb and the actinides in our tests, it told rightly whether a magnet has a net moment or is an antiferromagnet in 29 of 41, and gave moments to 30 of 43 that have no magnetic order."}, "notes": ["The moments are spins alone, and a site's is that within a sphere whose radius is about 0.4 of its atom's shortest bond.", "The values with spin–orbit coupling rest on a further run, with no atom moved and the spins started along c. All the others leave it out. A small change in an actinide's spin doesn't show that the coupling matters little.", "A partly filled 5f shell has several states in r²SCAN, and a calculation can end in one that is up to 0.1 eV per atom above the lowest, with another gap and another ranking of the magnetic orders.", "The moments on plutonium are the spins alone, without the orbital moment, which opposes the spin and is usually as large or larger. The real moments on plutonium, and their order, may be quite different, or they may vanish. With five 5f electrons plutonium's real moment is about 1 μB at most, and with six it is zero, so a larger spin here doesn't mean a larger real moment.", "r²SCAN puts the filled 5f levels of plutonium too high and the empty ones too low, so the real gap may be much wider than r²SCAN's, as it was by 1.5 to 2 eV in our tests of three dioxides.", "With spin–orbit coupling a gap in r²SCAN is usually too narrow, so it needn't be nearer the real one than the gap without."], "caution": "Some of these results are doubtful; see the notes after them.", "structure": {"cell": {"a": 4.085, "b": 5.014, "c": 6.196, "beta": 106.71}, "sites": [["Pu", "2e", 0.1269, 0.25, 0.2745], ["B", "2e", 0.4987, 0.25, 0.7581], ["O", "2e", 0.8318, 0.25, 0.8885], ["O", "4f", 0.344, 0.0134, 0.6756]], "relaxed_in": "r²SCAN", "starting_structure": "a calculated one, made by putting other elements into a structure from the Materials Project or the Crystallography Open Database and relaxing it with the learned potential PET-OMat"}, "values": {"magnetic_order": "ferromagnetic", "kind_of_order_is_decided_in_this_method": false, "net_moment_μB_per_formula_unit": 5.0, "magnetisation_T": 0.96, "site_moments_μB": {"Pu": 4.44}, "with_spin_orbit": {"sizes_of_spin_moments_μB": {"Pu": 4.28}, "net_spin_moment_μB_per_formula_unit": 4.85}, "without_it_on_the_same_k_points": {"sizes_of_spin_moments_μB": {"Pu": 4.44}, "net_spin_moment_μB_per_formula_unit": 5.0}, "list_of_orders": [{"order": "parallel spins", "energy_meV_per_magnetic_atom": 0}, {"order": "spins opposed in none of the Pu–Pu pairs at 4.09 Å, half at 4.11 Å, none at 5.01 Å and all at 6.20 Å", "energy_meV_per_magnetic_atom": 0.2}, {"order": "spins opposed in none of the Pu–Pu pairs at 4.09 Å, half at 4.11 Å, all at 5.01 Å and none at 6.20 Å", "energy_meV_per_magnetic_atom": 0.3}, {"order": "spins opposed in none of the Pu–Pu pairs at 4.09 Å, half at 4.11 Å, all at 5.01 Å and all at 6.20 Å", "energy_meV_per_magnetic_atom": 0.7}, {"order": "spins opposed in all of the Pu–Pu pairs at 4.09 Å, all at 4.11 Å, none at 5.01 Å and none at 6.20 Å", "energy_meV_per_magnetic_atom": 2.1}]}, "ground_state": {"method": "r²SCAN", "program": "dft", "energy_above_hull_meV_per_atom": 32}, "notes_on_the_results": {"notes": ["By their coarse meshes of k-points, the list's energies can be several meV off.", "The crystal lies 32 meV per atom above another structure of this formula, one from OQMD in space group Cmcm.", "The magnetic order is undecided, since the lowest states are too close to rank with confidence. One of them has opposed spins and no net moment, and the values are for another.", "This is the lowest state found from 13 collinear starts. The list's distances and energies, per Pu, are from rougher runs with fewer k-points, on the structure relaxed from parallel spins. With the full k-points, and relaxed only where that promised a gain, the best other state lies 0.3 meV per Pu higher. The gap depends on the order: in r²SCAN and on the same k-points, another state, with opposed spins and no net moment, has a gap that is 0.11 eV wider. In the rougher runs, an opposed order at +3.1 meV per Pu has a gap in r²SCAN that is 0.22 eV wider than parallel spins'. The list leaves out further states, from +1.4 up."]}}